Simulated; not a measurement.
{"material": "amorphous Al₃₈Zr₂₄Ta₂₁Nb₁₇ oxide", "nominal_atomic_percent": {"Al": 12.67, "Nb": 5.67, "O": 66.67, "Ta": 7.0, "Zr": 8.0}, "how_its_cells_were_made": "The learned potential PET-MAD-S 1.6 cooled 6 melts of about 100 atoms (starting temperature 2800 to 4100 K) at 62 to 90 K/ps, with its pressure corrected to DFT's, to 45% of their starting temperature, and then to 300 K in a few ps. VASP, in r²SCAN+rVV10 without spin, then relaxed each glass's atoms and volume at 0 K. Springs kept the hot anions from pairing. So fast a quench leaves more disorder than a real glass has, and the composition may really crystallise or unmix.", "cells": 6, "density": {"method": "The volume that VASP's r²SCAN+rVV10 gave after the learned potential's quench.", "known_error": "It was 4% from the measured density (root mean square) in 45 oxide glasses and dense films.", "g_per_cm3": 5.38}, "thermal_conductivity": {"method": "Calculated by the harmonic theory of Allen and Feldman, in r²SCAN+rVV10 without spin, by our plane-wave PAW DFT code. That relaxed each cell's atoms again at its volume, to 0.003 eV/Å, and found its force constants by perturbation theory, at 500 eV and Γ. They were interpolated to 4×4×4 wavevectors, with the long-ranged forces of the Born charges. A mode's diffusivity sums its couplings to the others by the heat flux, and we gave that sum's delta function a Gaussian's standard deviation of 1.2 to 1.3 meV, which is four spacings of the lower half of the modes. The modes have Bose–Einstein statistics, and the structure is frozen at every temperature. Anharmonicity, the long free paths of sound waves, any electrons' heat and a film's interfaces are left out.", "known_error": "It usually reads low, and it failed its check on films. For about 55 bulk oxide glasses at room temperature, it gave a median 0.8 of the measured value, and 0.65 to 1.1 for eight in ten. About a quarter of those were measured as diffusivities, which we multiplied by our own heat capacities. For 19 oxide and nitride films the median was 0.8 too, but that range was 0.5 to 1.6, and it predicted the changes between one laboratory's films no better than assuming none. In–Zn and In–Ga–Zn oxides read 0.45 to 0.75, and no oxide of Hf or Zr could be checked. Other temperatures are nearly unchecked, and the cold values can be much lower still, as Si₃N₄'s was at 100 K.", "numerical_tests": "In tests on three to fourteen oxide cells each, other k-points, a higher cutoff or HSE06 moved the value at 300 K by under 2%. Twice the atoms moved Al₂O₃'s by 2%, and SiO₂'s by −1 ± 8%. VASP's force constants, with our own sum, agreed within 3% in two cells.", "at_300_k_w_per_m_k": 0.907, "its_standard_error_over_the_cells": 0.02, "by_cell_at_300_k_w_per_m_k": {"1": 0.841, "2": 0.977, "3": 0.854, "4": 0.976, "5": 0.899, "6": 0.897}, "thermal_diffusivity_at_300_k_mm2_per_s": 0.374, "by_temperature_w_per_m_k": {"100 K": 0.407, "150 K": 0.591, "200 K": 0.73, "250 K": 0.832, "300 K": 0.907, "400 K": 1.0, "500 K": 1.06, "600 K": 1.09}}, "minimum_thermal_conductivity": {"method": "Cahill and Pohl's formula, for comparison, with the speeds of sound from Voigt's averages of VASP's r²SCAN+rVV10 elastic constants. For those a learned potential proposed how the ions follow a strain.", "known_error": "For about 75 oxides and nitrides, the value at 300 K was a median 1.0 times the measured one, and 0.7 to 1.6 for eight in ten. Such cells' Young's moduli average about a fifth under the measured ones, so the speeds are probably a tenth low.", "longitudinal_and_transverse_speeds_km_per_s": [5.66, 3.09], "at_300_k_w_per_m_k": 1.1, "at_high_temperature_w_per_m_k": 1.2}, "thermodynamics": {"method": "Our harmonic sums over the same r²SCAN+rVV10 modes of our DFT code, at constant volume.", "known_error": "They weren't checked against measurements. They leave out anharmonicity, expansion, the glass transition and the configurational entropy.", "heat_capacity_j_per_g_k": {"100 K": 0.163, "150 K": 0.261, "200 K": 0.341, "250 K": 0.403, "300 K": 0.45, "400 K": 0.513, "500 K": 0.55, "600 K": 0.573}, "vibrational_entropy_at_300_k_j_per_k_and_mole_of_atoms": 17.0, "zero_point_energy_mev_per_atom": 77.7}, "vibrations": {"method": "Our sums over the same harmonic r²SCAN+rVV10 modes and Allen–Feldman diffusivities of our DFT code, with the cells pooled. A participation ratio is 1 where all atoms share a mode's energy equally.", "known_error": "They weren't checked against measurements. In four cells of various glasses, VASP's wavenumbers agreed within about 5 cm⁻¹ (root mean square). So small a cell describes the lowest band poorly, and overstates a localised mode's participation ratio.", "columns": ["per cent of the modes", "their mean diffusivity in mm²/s", "per cent of the conductivity at 300 K", "their mean participation ratio at Γ", "per cent of the infrared intensity at Γ, by the Born charges of every cell"], "by_wavenumber_per_cm": {"0 to 50": [0.9, 1.269, 4.5, 0.19, 0.1], "50 to 100": [5.2, 0.585, 11.2, 0.22, 0.5], "100 to 150": [6.8, 0.462, 11.6, 0.29, 1.2], "150 to 200": [7.9, 0.411, 11.6, 0.38, 2.8], "200 to 250": [8.1, 0.387, 10.7, 0.42, 4.6], "250 to 300": [8.5, 0.374, 10.4, 0.44, 6.8], "300 to 350": [7.6, 0.349, 8.2, 0.44, 8.1], "350 to 400": [6.9, 0.327, 6.5, 0.41, 8.3], "400 to 450": [7.0, 0.305, 5.7, 0.39, 8.8], "450 to 500": [6.2, 0.283, 4.4, 0.36, 8.8], "500 to 550": [6.3, 0.273, 3.9, 0.34, 10.5], "550 to 600": [5.3, 0.261, 2.8, 0.3, 7.8], "600 to 650": [4.7, 0.277, 2.4, 0.28, 8.4], "650 to 700": [4.1, 0.263, 1.8, 0.26, 6.7], "700 to 750": [3.2, 0.279, 1.3, 0.25, 5.0], "750 to 800": [3.3, 0.276, 1.2, 0.23, 3.3], "800 to 850": [2.9, 0.269, 0.9, 0.19, 2.3], "850 to 900": [2.2, 0.21, 0.5, 0.14, 2.5], "900 to 950": [1.8, 0.188, 0.3, 0.08, 2.6], "950 to 1000": [1.0, 0.152, 0.1, 0.06, 1.2], "1000 to 1050": [0.1, 0.064, 0.0, null, 0.0]}}, "dielectric_response": {"method": "Perturbation theory in r²SCAN+rVV10 by our DFT code, on a shifted 2×2×2 mesh, with the ions' part from the harmonic modes at Γ. One soft mode can dominate that part in a cell, so these are medians over every cell.", "known_error": "These weren't themselves checked against measurements. In 356 oxide cells both constants were a median 2% above those of a method in VASP, whose static constant erred by about 25% against measured oxides. That one was 1.6 to 1.8 times too high for five of nine films with much La or Zr, and only 0.4 to 0.6 of the four highest measured constants, those of Nb₂O₅, SrTa₂O₆, LaLuO₃ and a bismuth borate.", "electronic_dielectric_constant": 4.13, "static_dielectric_constant": 17.1, "mean_born_charges_e": {"Al": 3.12, "Nb": 5.69, "O": -2.3, "Ta": 5.93, "Zr": 5.12}}, "run_times": ["r²SCAN+rVV10 relaxation, perturbation theory with a field and Allen–Feldman sums in our DFT code, 6 runs (96 to 102 atoms): 428 to 493 s each on 16 vCPUs (AMD EPYC)."]}